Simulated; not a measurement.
{"formula": "Mg2MoB6", "space_group": "P6/mmm", "property": "relaxed structure and formation energy", "method": {"name": "r²SCAN", "program": "dft", "known_error": "On alloys and other crystals with few anions or none in our tests, it missed measured formation enthalpies by 0.05 eV per atom and volumes by 1.5% on average. Its competing phases and elements may have used one too. Put on one zero, their energies agreed within 0.13 meV per atom in nine of ten, but about one magnetic run in fifty ended in another state."}, "notes": ["A learned potential took the relaxation's first steps, and DFT finished it. No distortion of lower symmetry was looked for, except any that an order of spins or orbitals brings, so the crystal may be unstable against one.", "The hull is built from a list of measured and predicted phases of these elements, in the same method. Most of those were relaxed by a learned potential and then loosely by DFT, which in a few left the potential's cell as it was.", "In our tests the cohesive energies of 22 transition metals missed by 0.4 eV per atom on average, and a compound carries its elements' errors in proportion.", "The states at the Fermi level are averaged over about 0.1 eV.", "The formation energy is relative to hcp Mg, bcc Mo and α-rhombohedral B.", "Our list of phases has no other structure of this formula, so none was compared."], "caution": "Some of these results are doubtful; see the notes after them.", "values": {"formation_energy_eV_per_atom": -0.316, "energy_above_hull_meV_per_atom": 0, "cohesive_energy_eV_per_atom": 5.45, "band_gap_eV": 0.0, "states_at_fermi_level_per_eV_per_atom": 0.13, "unenhanced_sommerfeld_coefficient_mJ_per_K2_per_mol_of_atoms": 0.32, "density_g_per_cm3": 4.28, "volume_Å3_per_atom": 9.02, "magnetic_order": "antiferromagnetic", "kind_of_order_is_decided_in_this_method": true, "net_moment_μB_per_formula_unit": 0.0, "dimensions_of_bonding": 3, "is_polar": false, "nearest_neighbours_Å": {"B–B": 1.74, "Mo–B": 2.42, "Mg–B": 2.44}, "neighbours": {"Mg": "12 B at 2.44 Å", "Mo": "12 B at 2.42 Å", "B": "3 B (2 at 1.74 and 1 at 1.81 Å), 2 Mo at 2.42 Å and 4 Mg at 2.44 Å"}, "shortest_distances_of_other_pairs_Å": {"Mg–Mg": 3.06, "Mg–Mo": 3.06, "Mo–Mo": 3.34}, "lowest_mixture_of_other_formulas": [{"formula": "MgMoB4", "space_group": "Immm", "share_of_atoms": 0.667, "formation_energy_eV_per_atom": -0.352, "structure_is_from": "OQMD"}, {"formula": "MgB2", "space_group": "P6/mmm", "share_of_atoms": 0.333, "formation_energy_eV_per_atom": -0.182, "structure_is_from": "the Materials Project"}], "energy_above_that_mixture_meV_per_atom": -20}, "structure": {"cell": {"a": 5.295, "c": 3.342}, "sites": [["Mg", "2c", "1/3", "2/3", 0], ["Mo", "1a", 0, 0, 0], ["B", "6k", 0.3295, 0, 0.5]], "relaxed_in": "r²SCAN", "before_relaxation": {"source": "a calculated one from the Alexandria database", "space_group": "P6/mmm", "cell": {"a": 5.312, "c": 3.339}, "sites": [["Mg", "2c", "1/3", "2/3", 0], ["Mo", "1a", 0, 0, 0], ["B", "6k", 0.33, 0, 0.5]]}}, "notes_on_the_results": {"notes": ["The relaxed crystal is itself among the listed phases, one from Alexandria.", "Only some starts reach its moments, and DFT often gives such a metal moments that the real one lacks, so this one's may not be real.", "Its electrons could fill whole bands, but these overlap the next by at least 1.65 eV."]}, "run_times": {"relaxation_and_ground_state": ["The learned potential PET-MAD, first guess at the structure, which DFT may not use (9 atoms): 11 s on 4 vCPUs (AMD EPYC).", "r²SCAN single point, 10 runs: from 6 s (9 atoms, 175 k-points, spin-polarised) to 13 s (18 atoms, 294 k-points, spin-polarised, light settings) on 4 vCPUs (AMD EPYC), summing to 81 s.", "r²SCAN single point, 5 runs (spin-polarised): from 7 s (18 atoms, 288 k-points, light settings) to 24 s (36 atoms, 280 k-points) on 16 vCPUs (AMD EPYC), summing to 65 s.", "r²SCAN relaxation, 2 runs (9 atoms, 539 k-points): 10 s (6 steps) and 12 s (7 steps) on 4 vCPUs (AMD EPYC).", "r²SCAN relaxation, 2 runs (spin-polarised): 12 s (18 atoms, 294 k-points, 6 steps) and 31 s (36 atoms, 120 k-points, 5 steps) on 16 vCPUs (AMD EPYC).", "r²SCAN single point with band energies (36 atoms, 280 k-points, bands at 136 k-points, spin-polarised): 56 s on 16 vCPUs (AMD EPYC).", "Together these used 51 vCPU-minutes."]}}